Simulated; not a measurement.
{"formula": "Hg3HfSe2Cl6", "space_group": "P-3m1", "property": "relaxed structure and formation energy", "method": {"name": "r²SCAN+rVV10", "program": "dft", "known_error": "On layered crystals in our tests, it missed measured formation enthalpies by 0.08 eV per atom and volumes by 1.9% on average. Its competing phases and elements may have used any of our builds. Put on one zero, their energies agreed within 0.13 meV per atom in nine of ten, but about one magnetic run in fifty ended in another state."}, "notes": ["A learned potential took the relaxation's first steps, and DFT finished it. No distortion of lower symmetry was looked for, except any that an order of spins or orbitals brings, so the crystal may be unstable against one.", "The values with spin–orbit coupling rest on a further run, with no atom moved. All the others leave it out.", "The hull is built from a list of measured and predicted phases of these elements, in the same method. Most of those were relaxed by a learned potential and then loosely by DFT, which in a few left the potential's cell as it was.", "In our tests the cohesive energies of 22 transition metals missed by 0.4 eV per atom on average, and a compound carries its elements' errors in proportion.", "The gap of a halide in r²SCAN+rVV10 is typically 25 to 35% too narrow, by our tests."], "caution": "Some of these results are doubtful; see the notes after them.", "structure": {"cell": {"a": 7.589, "c": 6.83}, "sites": [["Hg", "3e", 0.5, 0, 0], ["Hf", "1b", 0, 0, 0.5], ["Se", "2d", "1/3", "2/3", 0.183], ["Cl", "6i", 0.154, 0.846, 0.7023]], "relaxed_in": "r²SCAN+rVV10", "before_relaxation": {"source": "a calculated one from the Alexandria database", "space_group": "P-3m1", "cell": {"a": 7.801, "c": 6.968}, "sites": [["Hg", "3e", 0.5, 0, 0], ["Hf", "1b", 0, 0, 0.5], ["Se", "2d", "1/3", "2/3", 0.1746], ["Cl", "6i", 0.1499, 0.8501, 0.7011]]}}, "values": {"formation_energy_eV_per_atom": -1.273, "energy_above_hull_meV_per_atom": 11, "cohesive_energy_eV_per_atom": 3.12, "band_gap_eV": 3.33, "gap_is_direct": false, "least_direct_gap_eV": 3.43, "density_g_per_cm3": 5.61, "volume_Å3_per_atom": 28.39, "magnetic_order": "none", "formation_energy_with_spin_orbit_eV_per_atom": -1.27, "band_gap_with_spin_orbit_eV": 3.3, "least_direct_gap_with_spin_orbit_eV": 3.42, "dimensions_of_bonding": 2, "is_polar": false, "nearest_neighbours_Å": {"Hf–Cl": 2.45, "Hg–Se": 2.52}, "neighbours": {"Hg": "2 Se at 2.52 Å (180° apart) and 4 Cl at 3.05 Å", "Hf": "6 Cl at 2.45 Å [HfCl₆ octahedron]", "Se": "3 Hg at 2.52 Å", "Cl": "1 Hf at 2.45 Å and 2 Hg at 3.05 Å"}, "shortest_distances_of_other_pairs_Å": {"Hg–Hg": 3.79}, "lowest_mixture_of_other_formulas": [{"formula": "Hg3Se2Cl2", "space_group": "I2_13", "share_of_atoms": 0.583, "formation_energy_eV_per_atom": -0.589, "structure_is_from": "the Materials Project"}, {"formula": "HfCl4", "space_group": "P2/c", "share_of_atoms": 0.417, "formation_energy_eV_per_atom": -2.168, "structure_is_from": "the Materials Project"}], "energy_above_that_mixture_meV_per_atom": -26}, "measured": ["Measured on Hg3Se2HfCl6 (monoclinic): density 5.88 g/cm³ (calculated from X-ray cell).", "Measured on HfHg3Se2Cl6 (P21/c): volume 27.10 Å³/atom (diffraction)."], "notes_on_the_results": {"notes": ["Through its 2 Se and 4 Cl, Hg shares edges with 4 Hg, and corners with 4 Hf. Through its 6 Cl, Hf shares corners with 12 Hg.", "The strongest bonds, judged by their lengths, form layers and separate HfCl₆ groups, and the shortest contact between those is Hg–Cl at 3.05 Å.", "The formation energy is relative to solid Hg, hcp Hf, trigonal Se and Cl₂ molecules.", "The crystal lies 11 meV per atom above another structure of this formula, a measured one (COD 1534926) in space group P2_1/c. That structure has a formation energy of −1.284 eV per atom and 26.8 Å³ per atom, and is listed with 24 atoms in its primitive cell. On its own mesh of k-points, that structure's gap is 3.3 eV in r²SCAN+rVV10.", "No moments survive from a start with parallel spins.", "The band gap is indirect, from H to L. At their nearest, the two edges' k-points lie 0.28 Å⁻¹ apart. The least direct gap lies at Γ."]}, "run_times": {"relaxation_and_ground_state": ["The learned potential PET-MAD, first guess at the structure, which DFT may not use (12 atoms): 12 s on 4 vCPUs (Intel Xeon).", "r²SCAN+rVV10 single point, 2 runs (12 atoms): 11 s (3×3×3 k-mesh) and 17 s (36 k-points, spin-polarised) on 4 vCPUs (Intel Xeon).", "r²SCAN+rVV10 relaxation (12 atoms, 36 k-points, 7 steps): 39 s on 4 vCPUs (Intel Xeon).", "r²SCAN+rVV10 relaxation (12 atoms, 150 k-points, 2 steps): 14 s on 16 vCPUs (Intel Xeon).", "r²SCAN+rVV10 single point with band energies, 2 runs (12 atoms, 36 k-points): 4 s (bands at 33 k-points) and 8 s (bands at 41 k-points) on 16 vCPUs.", "r²SCAN+rVV10 single point with band energies (12 atoms, 36 k-points, bands at 11 k-points): 23 s on 4 vCPUs (Intel Xeon).", "r²SCAN+rVV10+SOC single point with band energies (12 atoms, 3×3×3 k-mesh, bands at 8 k-points): 14 s on 16 vCPUs (Intel Xeon).", "Together these used 17 vCPU-minutes."]}}